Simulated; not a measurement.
{"formula": "Cu3Sn", "space_group": "Cmcm", "property": "dilute substitutional solute", "of": {"solute": "Al"}, "method": {"name": "r²SCAN supercell, relaxed in a fixed cell and corrected for its strain", "program": "dft", "known_error": "In pure non-magnetic metals, plain r²SCAN missed 22 measured heats of solution by 0.13 eV on average and up to 0.5, 32 changes of volume by 0.6 Å³ and up to 3.8, with transition metals' the worst, and 18 bindings with a vacancy by 0.07 eV and up to 0.2, and all three heats at saturation were 0.3 to 0.7 eV too high; no compound was checked."}, "notes": ["No site between the atoms was calculated. Each relaxation kept its starting symmetry, so a lower form with less would have been missed. Zero-point motion and the entropy of vibrations are left out.", "An element's sites are numbered in the order in which the structure lists them.", "The values leave out spin–orbit coupling.", "The remaining notes are on the crystal's structure and ground state.", "r²SCAN puts grey tin, the reference for Sn, about 0.1 eV per atom too far below white tin, the metal (against the real difference in Mehl et al., arXiv:2010.07168). So a metal's formation energy can be about 0.1 eV too high for each Sn atom, as our fit to measured intermetallics also finds, with a wide scatter. That changes its energy above the hull only where elemental Sn is a competing phase."], "values": {"replaces": "Sn", "site": ["Sn", "4c", 0, 0.9336, 0.25], "heat_of_solution_from_its_element_eV": -0.77, "chemical_potential_of_the_replaced_atom_for_that_heat_from_its_element_eV": 0.0, "heat_of_solution_at_saturation_eV": 0.05, "change_of_volume_Å3_per_solute_atom": -7.6}, "structure": {"cell": {"a": 5.482, "b": 47.904, "c": 4.274}, "sites": [["Cu", "4c", 0, 0.0302, 0.25], ["Cu", "4c", 0, 0.1293, 0.25], ["Cu", "4c", 0, 0.2296, 0.25], ["Cu", "4c", 0, 0.3298, 0.25], ["Cu", "4c", 0, 0.4305, 0.25], ["Cu", "8g", 0.2368, 0.9844, 0.25], ["Cu", "8g", 0.244, 0.5843, 0.25], ["Cu", "8g", 0.2459, 0.6845, 0.25], ["Cu", "8g", 0.2465, 0.7845, 0.25], ["Cu", "8g", 0.2484, 0.8845, 0.25], ["Sn", "4c", 0, 0.534, 0.25], ["Sn", "4c", 0, 0.6344, 0.25], ["Sn", "4c", 0, 0.7344, 0.25], ["Sn", "4c", 0, 0.8343, 0.25], ["Sn", "4c", 0, 0.9336, 0.25]], "relaxed_in": "r²SCAN", "starting_structure": "a measured one from the Crystallography Open Database"}, "ground_state": {"method": "r²SCAN", "program": "dft", "energy_above_hull_meV_per_atom": 31, "magnetic_order": "none"}, "notes_on_the_results": {"notes": ["One atom of Al took the place of one of Sn or Cu in a supercell of 160 atoms that repeats every 10.2 Å, and the atoms were relaxed in the fixed cell. Each of 15 unlike sites was calculated.", "Its heat of solution on Sn5 is −0.77 eV, counted from fcc Al (space group Fm-3m), so dissolving it gives off heat. That is for the growth of the host that favours the solute most, with a chemical potential, counted from the element at 0 K, of 0.00 eV for Sn, in equilibrium with elemental Cu. It would be −0.72 eV on Sn2, −0.71 eV on Sn4, −0.71 eV on Sn3, −0.68 eV on Sn1, 0.09 eV on Cu6, 0.10 eV on Cu9, 0.11 eV on Cu1, 0.11 eV on Cu8, 0.13 eV on Cu3, 0.13 eV on Cu4, 0.13 eV on Cu10, 0.13 eV on Cu5, 0.14 eV on Cu7 and 0.14 eV on Cu2, in the growth that favours each. At saturation the heat on Sn5 is 0.05 eV, with chemical potentials, counted from the elements at 0 K, of −0.82 eV for Al and 0.00 eV for Sn, in equilibrium with elemental Sn and solid Cu₅Al from Alexandria. The higher that is, the less dissolves. The host lies 31 meV per atom above its competing phases, which set the chemical potentials. Its own atoms' are on average that much higher, and one element's may be several times that, which would shift the heats.", "Relaxing moves the nearest atoms: 12 Cu by 0.10 Å inwards on average. By the cell's stress and the host's bulk modulus, each atom of Al would shrink the crystal by 7.6 Å³, or 54% of a mean atom's volume. No moment was put on the solute."]}, "run_times": {"this_property": ["Choice of a supercell, 2 runs: 1 to 2 s each on 16 vCPUs (Intel Xeon).", "r²SCAN single point, 33 runs: from 75 s (40 atoms, 300 k-points) to 21 min (160 atoms, 75 k-points) on 16 vCPUs, summing to 6.5 h.", "r²SCAN relaxation in a fixed cell, 30 runs (160 atoms, 9 k-points): from 4.1 min to 9.7 min (both of those: 4 steps) on 16 vCPUs, summing to 2.8 h.", "Together these used 149 vCPU-hours.", "Its runs, timed or not, include those on the perfect crystal, but not any shared ones behind its elements' energies and its competing phases."]}}